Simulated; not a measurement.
{"formula": "AgHg2Br5", "space_group": "Cm", "property": "electric field gradients and quadrupole couplings", "method": {"name": "r²SCAN+rVV10", "program": "dft", "known_error": "These runs use's own PAW data, which differ from the ground state's."}, "notes": ["The gradients are for atoms at rest. Vzz is the tensor's principal value of largest size. A coupling is the size of eQVzz/h, for the isotope's tabulated quadrupole moment Q (Stone, IAEA, INDC(NDS)-0833, 2021). A site's number counts its element's sites in the structure's order.", "Spin–orbit coupling is left out, which can move the gradients at and beside Hg. In our tests it moved some heavy elements' by next to nothing, and Bi's in Bi₂Se₃ by over half.", "The remaining notes are on the crystal's structure and ground state.", "r²SCAN+rVV10 puts Cu's and Ag's filled d levels too high, so such a compound's gap is typically 1 to 2 eV too narrow, and can close."], "caution": "Some of these results are doubtful; see the notes after them.", "structure": {"cell": {"a": 12.139, "b": 6.061, "c": 8.487, "beta": 131.05}, "sites": [["Ag", "2a", 0, 0, 0], ["Hg", "2a", 0.185, 0, 0.5668], ["Hg", "2a", 0.6015, 0, 0.7962], ["Br", "2a", 0.1107, 0, 0.7982], ["Br", "2a", 0.2931, 0, 0.3874], ["Br", "2a", 0.4987, 0, 0.9819], ["Br", "2a", 0.7012, 0, 0.6028], ["Br", "2a", 0.8953, 0, 0.1965]], "relaxed_in": "r²SCAN+rVV10", "starting_structure": "a calculated one from the Alexandria database"}, "values": {"sites": {"Ag": {"Vzz_1e21_V_per_m2": -4.04, "asymmetry": 0.9}, "Hg1": {"Vzz_1e21_V_per_m2": -26.3, "asymmetry": 0.73, "Vzz_axis": "towards a neighbouring Br", "isotope": "201Hg", "quadrupole_coupling_size_MHz": 246, "highest_NQR_line_MHz": 133}, "Hg2": {"Vzz_1e21_V_per_m2": -30.5, "asymmetry": 0.37, "Vzz_axis": "towards a neighbouring Br", "isotope": "201Hg", "quadrupole_coupling_size_MHz": 286, "highest_NQR_line_MHz": 146}, "Br1": {"Vzz_1e21_V_per_m2": 32.2, "asymmetry": 0.99, "isotope": "79Br", "quadrupole_coupling_size_MHz": 240, "highest_NQR_line_MHz": 138}, "Br2": {"Vzz_1e21_V_per_m2": -32.2, "asymmetry": 0.87, "isotope": "79Br", "quadrupole_coupling_size_MHz": 241, "highest_NQR_line_MHz": 135}, "Br3": {"Vzz_1e21_V_per_m2": 28.9, "asymmetry": 0.2, "isotope": "79Br", "quadrupole_coupling_size_MHz": 216, "highest_NQR_line_MHz": 109}, "Br4": {"Vzz_1e21_V_per_m2": 24.8, "asymmetry": 0.58, "isotope": "79Br", "quadrupole_coupling_size_MHz": 185, "highest_NQR_line_MHz": 97.8}, "Br5": {"Vzz_1e21_V_per_m2": 26.9, "asymmetry": 0.81, "isotope": "79Br", "quadrupole_coupling_size_MHz": 201, "highest_NQR_line_MHz": 111}}}, "ground_state": {"method": "r²SCAN+rVV10", "program": "dft", "energy_above_hull_meV_per_atom": 46, "magnetic_order": "none"}, "notes_on_the_results": {"notes": ["We haven't compared a gradient at Hg1 and Hg2 with measurement, so the known error doesn't cover it.", "Where the asymmetry is near 1, Vzz's sign and axis say little.", "The remaining notes are on the crystal's structure and ground state.", "The crystal's relaxation began in space group P1 with 8 atoms in the primitive cell, and ended within 0.03 Å of the higher symmetry of space group Cm.", "The crystal's strongest bonds, judged by their lengths, formed layers before its relaxation, and now form a three-dimensional network."]}, "run_times": {"this_property": ["r²SCAN+rVV10 single point with electric field gradients (8 atoms, 180 k-points): 63 s on 4 vCPUs (Intel Xeon)."]}}